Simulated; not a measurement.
{"formula": "Y3NiRh", "space_group": "P2_1/m", "property": "optical response and colour of a metal", "method": {"name": "r²SCAN", "program": "dft", "known_error": "In our tests on 21 metals, its reflectance near 633 nm missed the measured one by 4 percentage points in the median, but by 19 to 28 in copper, TiN and AuAl₂, and in an earlier test by 38 in VN."}, "notes": ["The spectrum is that of independent particles, without local fields or spin–orbit coupling. The free electrons' damping isn't calculated, but taken as 0.1 eV. The transitions between bands are smeared by 0.1 eV, and their lifetimes, which would smooth peaks and dips, are left out.", "A reflectance is a flat surface's at normal incidence, and the colour is that of its mirror reflection in daylight. They and ε are means over polarisations. The film is free-standing and has that mean ε, and the sunlight is AM1.5G. The sphere is far smaller than the wavelength, and a value for a range is a mean over photon energy. The dip is the lowest clear local minimum from 390 to 750 nm, and its place is only rough.", "The lowest plasmon is taken as the first energy at which ε₁ rises through zero with an ε₂ under 2, or under 5 if that zero is sharp. The strongest peak of energy loss can lie far higher. Over 8 eV ε₁ often grazes zero, so the plasmon can be many eV wide, and another zero could have counted. Its energy hasn't been tested against measurement."], "values": {"unscreened_plasma_energy_of_free_electrons_eV": 2.5, "least_unscreened_plasma_energy_over_polarisations_eV": 2.16, "polarisation_of_plasmon_and_onset": "in the direction in which the crystal conducts best", "lowest_plasmon_eV": 12.53, "interband_onset_eV": null, "reflectance_percent": {"450 nm": 49, "550 nm": 54, "633 nm": 53, "650 nm": 54}, "permittivity_at_633_nm": {"ε1": -0.29, "ε2": 20}, "dip_in_reflectance": {"wavelength_nm": 420, "reflectance_percent": 47}, "interband_ε2": {"0.5 eV": 58, "0.75 eV": 41, "1 eV": 34, "1.25 eV": 27, "1.5 eV": 24, "2 eV": 19, "3 eV": 13, "5 eV": 5.2}, "plasmonic_quality_−ε1/ε2_at_633_nm": 0.01, "colour_CIELAB": {"L*": 78, "a*": -1, "b*": 4, "C*": 4}, "sunlight_absorbed_by_an_opaque_piece_percent": 44, "daylight_through_a_10_nm_film_percent": 25, "width_of_hyperbolic_range_eV": 0.0, "absorption_of_a_small_sphere_in_water_um2_per_um3": {"400 to 700 nm": 17, "700 to 1350 nm": 5.6}, "mean_interband_ε2_from_800_to_2500_nm": 35}, "structure": {"cell": {"a": 7.392, "b": 3.965, "c": 8.311, "beta": 108.99}, "sites": [["Y", "2e", 0.0996, 0.25, 0.2416], ["Y", "2e", 0.3041, 0.25, 0.9296], ["Y", "2e", 0.6394, 0.25, 0.396], ["Ni", "2e", 0.0536, 0.25, 0.5794], ["Rh", "2e", 0.6335, 0.25, 0.8064]], "relaxed_in": "r²SCAN", "starting_structure": "a calculated one from the Alexandria database"}, "ground_state": {"method": "r²SCAN", "program": "dft", "energy_above_hull_meV_per_atom": 37, "magnetic_order": "none"}, "notes_on_the_results": {"notes": ["The free electrons' plasma energy is 2.50 eV (2.9 along b, 2.3 at 54° from c and 2.2 at 35° from a). The plasmon is given for light polarised in the direction in which the crystal conducts best. That polarisation's ε₁ first rises through zero at 0.88 eV, but with an ε₂ of 34 that is too damped to count as a plasmon. The lowest zero that is sharp, or has little loss, is the plasmon at 12.53 eV.", "For light polarised in the direction in which the crystal conducts best, the ε₂ of the transitions between bands is already over 1 at 0.3 eV, the lowest energy that is looked at, so no onset is given. A clear window, in which it stays under 1 just above the plasmon, is looked for only where the plasmon lies under 5 eV.", "At 633 nm, by axis, ε is −2.9 + 22i along b, 0.88 + 17i at 5° from c and 1.1 + 20i nearly perpendicular to the bc plane. Depending on the polarisation, the reflectance runs from 49 to 58%, a contrast of 8 points by the unrounded values.", "The absorption of a small sphere of it in water has no strong, clear peak between 0.5 and 5 eV, but rises to 101 μm² per μm³ by 5 eV. The sphere's plasmon needs ε₁ near −3.5 and a small ε₂.", "From 0.35 eV to 3.33 eV, ε₁ is negative for one polarisation and positive for another. But to count as hyperbolic it has to be larger in size than ε₂ in both, and no such range is 0.05 eV wide. Within that stretch it comes nearest at 0.67 eV, where ε is −13 + 42i along b and 14 + 46i nearly perpendicular to the bc plane."]}, "run_times": {"this_property": ["r²SCAN single point with independent-particle optics (10 atoms, 270 k-points, 185 bands, k·p interpolation between the k-points): 61 s on 16 vCPUs (AMD EPYC)."]}}